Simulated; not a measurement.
{"formula": "BaWO4", "space_group": "I4_1/a", "property": "point defect", "of": {"defect": "Ba vacancy"}, "method": {"name": "r²SCAN supercell at one k-point, searched from several starting structures in PBEsol, corrected for its size, and set against HSE06's band edges", "program": "VASP 6.6.1, with our DFT code for the band edges and the permittivity, and pydefect 0.10.1 for the correction", "known_error": "This sort of defect wasn't checked systematically, but donors' levels deeper than 0.1 eV were 0.4 eV from measured ones on average, and anion vacancies' 0.6 eV; formation energies were 0.5 eV off for Schottky and Frenkel pairs, nearly all in halides, and a like calculation of neutral oxygen vacancies was 0.8 eV off."}, "notes": ["Charges from +2 to −2 were calculated, in a supercell of 60 atoms whose images lie 10.9 Å apart. There, at one mean-value k-point, away from Γ, VASP relaxed 24 defect structures with PBEsol, and then, with r²SCAN, the best at each charge that the defect held. A relaxation stops, often at its first step in the second functional, once it is predicted to gain under 4 meV more in the first or 8 meV in the second, and that gain is counted. One that runs out of steps may have up to 50 meV left. The size correction (after Kumagai and Oba) uses a static permittivity of 7.6 to 9.2 by axis.", "The band edges are HSE06's, by our DFT code, 6.3 eV apart. Aligned by the mean electrostatic potential, HSE06's valence-band top lies 0.71 eV below r²SCAN's, and its conduction-band bottom 0.42 eV above r²SCAN's, whose gap is 5.19 eV with the supercell's settings. These values leave out spin–orbit coupling, which narrows the ground state's gap by 0.05 eV. Unless it is said below, a deep level stays put while those edges move, so its depth changes by that edge's shift.", "Only the nearest neighbours are listed, so longer bonds may be left out.", "The remaining notes are on the crystal's structure and ground state.", "In a wide-gap oxide of Ti, V, Nb, Ta, Mo or W, the gap in r²SCAN is typically 0 to 15% below the measured edge of absorption, by our tests."], "caution": "Some of these results are doubtful; see the notes after them.", "values": {"stable_charges": null, "transition_levels": null, "formation_energy_with_fermi_level_at_valence_band_top_eV": null, "formation_energy_with_fermi_level_in_mid_gap_eV": null}, "structure": {"origin_choice": 2, "cell": {"a": 5.643, "c": 12.684}, "sites": [["Ba", "4a", 0, 0.25, 0.125], ["W", "4b", 0, 0.25, 0.625], ["O", "16f", 0.125, 0.0196, 0.7036]], "relaxed_in": "r²SCAN", "starting_structure": "a calculated one from the Materials Project"}, "ground_state": {"method": "r²SCAN", "program": "our DFT code", "energy_above_hull_meV_per_atom": 0, "magnetic_order": "none"}, "notes_on_the_results": {"notes": ["The defect's levels aren't settled, since at a charge of +2 the whole cell rearranged. Started from the same rearrangement, the perfect supercell gains nothing that matters in PBEsol, so the rearrangement is the defect's own, and reaches too far for this cell.", "The study goes on without counting those runs of the defect, so none of the numbers below is settled. As the Fermi level rises through the gap, the defect's charge goes from +1 to −1, then −2. (+1/−1) isn't settled: it comes out 1.30 eV above the valence-band top and 5.01 eV below the conduction-band bottom, but would move towards the trapped hole's level by as much as that one is too deep, divided by its change of charge. The crossing (+1/−2) doesn't depend on that, and lies 1.45 eV above the valence-band top. (−1/−2) lies 1.74 eV above the valence-band top and 4.58 eV below the conduction-band bottom: its hole traps itself on a single O (one with 1 Ba and 1 W neighbours). That comes from the closed shell's own orbital, counted from the band edge, which avoids the self-interaction that spreads such a carrier. This level moves with that edge, so HSE06's shift is no part of its depth.", "At a charge of −2, its 8 nearest O (at first 2.75 to 2.79 Å away) move about 0.2 Å outwards. At a charge of +1, with one unpaired electron and 90% of the atoms' spin on two O, one O atom nearby moves 1.7 Å towards the site, and then has 1 W at 1.76 Å, while 3 other O atoms move 0.8 to 1.3 Å, and two O have formed a bond of 1.33 Å. At a charge of −1 the defect has the trapped hole. 65% of its orbital is on one O, with 24% on another O nearby. The first O's bond to W, of 1.76 Å, lengthens by 0.11 Å, and its bond to Ba, of 2.71 Å, lengthens by 0.12 Å. The O moves 0.18 Å relative to those neighbours.", "Formation energy, not settled: 1.26 eV with the Fermi level in mid-gap (3.23 eV at the valence-band top and −5.06 eV at the conduction-band bottom), under the conditions of growth that favour the defect most, with a chemical potential, counted from the element at 0 K, of −6.90 eV for Ba, in equilibrium with O₂ gas at 1000 K and 1 bar and solid WO₃ from the Materials Project. Under the conditions that favour it least, it costs 4.18 eV more. Where the energy is below zero, the defect would form until it had moved the Fermi level.", "At a charge of −1 the defect can capture an electron from the conduction-band bottom, which frees 4.58 eV. Its luminescence isn't settled, since its levels aren't, so these numbers are only for information. The atoms then move, by 8.8 amu^½ Å in mass-weighted distance, and give 1.67 eV to phonons, so the emission peaks at 2.91 eV. Of that relaxation, 0.37 eV is the correction for the cell's size, mostly for the ions' polarisation beyond it. The motion and its forces are only those within the cell. By the forces that set off that motion, the phonons' mean energy is 48 meV, and so the Huang–Rhys factor is 34. That makes the band 0.67 eV wide at half its height in the cold, and 0.78 eV at 300 K. The two states' parabolas cross 1.3 eV up, which is the classical barrier to capture without light. Any error in HSE06's gap passes into these energies.", "At a charge of +2 and 0 at least one starting structure didn't settle, or rearranged the whole cell, and is left out. At a charge of 0 or above, the vacancy's holes can bond the anions around it in many ways. So further starting structures brought those anions together, or moved one towards the empty site. The most promising new structures, if any, were also relaxed in r²SCAN, and count where it finds them clearly lower. A still lower one isn't ruled out.", "These further numbers aren't settled. A state at a charge of +2 isn't counted, since the whole cell rearranged. If it is counted, then by r²SCAN's own states, at +2, +1, 0, −1 and −2, without the trapped one, (+2/+1) lies 1.23 eV above the valence-band top."]}, "run_times": {"this_property": ["Our DFT code, r²SCAN single point (12 atoms, 4×4×4 k-mesh): 6 s on 4 vCPUs (AMD EPYC).", "Our DFT code, HSE06 single point with band energies (12 atoms, 32 k-points, bands at 3 k-points): 44 s on 16 vCPUs (AMD EPYC).", "Our DFT code, r²SCAN single point with band energies (12 atoms, 5×5×5 k-mesh, bands at 4 k-points): 7 s on 4 vCPUs (AMD EPYC).", "Our DFT code, r²SCAN DFPT Γ-point phonons, permittivity and Born charges with their ground state (12 atoms, 4×4×4 k-mesh, further k-points of its own for the field's response): 21 s on 16 vCPUs (AMD EPYC).", "pydefect, finite-size charge corrections, 25 runs: 2 to 3 s each on 4 vCPUs, summing to 64 s.", "Its runs, timed or not, include those on the perfect crystal, and any on an element, but not those behind its hull of competing phases."]}}